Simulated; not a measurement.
{"series": "surface segregation, as the dopant changes (its sublattice: C sites; crystal: 4H-SiC; face: (11-20); cover: H)", "what_changes": "the dopant", "about": "These values are gathered from the members' own records, and the series may have further members that aren't given here. A pair of members is compared in the methods that have both. The methods disagree on it if two put it in opposite orders, each by more than any stated margin, and it's otherwise too close to tell if one is within that margin. Signs are counted likewise. A percentage is null where the mean size is within the margin. Agreement between methods doesn't show that they're right.", "quantities": [{"quantity": "the segregation energy from a deep layer to the lowest site in the outermost layer of the atoms that it replaces, with any cover left in place, in eV", "methods_and_checks": ["Plane-wave PAW DFT on slabs in VASP 6.6.1, with no zero-point terms. The structures were relaxed with r²SCAN+rVV10, and any other method is a single point on those. This sort of step missed our check against measurements. Against 6 measured segregation enthalpies on Si(001) and Ge(001), r²SCAN+rVV10 was off by 0.29 eV on average (53% of their mean size), and too low in 4. On the same structures the error was 0.30 eV (53%) in HSE06-D3(BJ), 0.26 eV (47%) in rev-vdW-DF2, 0.28 eV (51%) in RPBE. Of 9 differences over 0.3 eV between those cases, r²SCAN+rVV10 had the right sign in 8, and was off by 0.39 eV (72%) on average. The references are all one laboratory's, from growth that may not have reached equilibrium, and no compound was checked. These checks, and any counts of repeated searches, are from calculations in our DFT code, another code. On our DFT code's structures for 81 cases, VASP's barriers and energies differed from that code's by a mean 0.016 eV in r²SCAN+rVV10 (1.4% of their mean size), by 0.009 eV or less in HSE06-D3(BJ) and RPBE (under 1%), and by 0.031 eV in rev-vdW-DF2 (3%). In the 38 quickest of 64 cases that were repeated whole, r²SCAN+rVV10's values differed by a median 0.013 eV (1%). But three of those searches ended with another path or site, and had values up to fourfold, or 1.5 eV, apart. RPBE has no dispersion term, so can put a state that dispersion binds, as it does a large adsorbed molecule, far too high. The methods' agreement is therefore also counted without it. "], "members": [{"member": "O", "note": "Other bonds changed too, so its value isn't this step's."}, {"member": "P", "r²SCAN+rVV10": -1.09, "HSE06-D3(BJ)": -0.9, "rev-vdW-DF2": -1.09, "RPBE": -1.06}, {"member": "S", "note": "Its own record lists a doubt.", "r²SCAN+rVV10": -1.7, "HSE06-D3(BJ)": -1.53, "rev-vdW-DF2": -1.79, "RPBE": -1.81}], "agreement": {"margin": 0.03, "all methods but RPBE": {"on_each_member's_sign": {"agree": 2, "disagree": 0}, "on_each_pair's_order": {"agree": 1, "disagree": 0}}, "all methods": {"on_each_member's_sign": {"agree": 2, "disagree": 0}, "on_each_pair's_order": {"agree": 1, "disagree": 0}}, "HSE06-D3(BJ) against r²SCAN+rVV10": {"on_each_member's_sign": {"agree": 2, "disagree": 0}, "on_each_pair's_order": {"agree": 1, "disagree": 0}, "mean_difference": 0.18, "mean_absolute_difference_as_percent_of_the_mean_size": 12.9, "mean_absolute_difference_in_changes_between_members_as_percent_of_their_mean_size": 3.3}, "rev-vdW-DF2 against r²SCAN+rVV10": {"on_each_member's_sign": {"agree": 2, "disagree": 0}, "on_each_pair's_order": {"agree": 1, "disagree": 0}, "mean_difference": -0.045, "mean_absolute_difference_as_percent_of_the_mean_size": 3.2, "mean_absolute_difference_in_changes_between_members_as_percent_of_their_mean_size": 14.8}, "RPBE against r²SCAN+rVV10": {"on_each_member's_sign": {"agree": 2, "disagree": 0}, "on_each_pair's_order": {"agree": 1, "disagree": 0}, "mean_difference": -0.04, "mean_absolute_difference_as_percent_of_the_mean_size": 5.0, "mean_absolute_difference_in_changes_between_members_as_percent_of_their_mean_size": 23.0}}}, {"quantity": "the segregation energy from a deep layer to the lowest site in the second outermost layer of the atoms that it replaces, with any cover left in place, in eV", "methods_and_checks": ["Plane-wave PAW DFT on slabs in VASP 6.6.1, with no zero-point terms. The structures were relaxed with r²SCAN+rVV10, and any other method is a single point on those. This sort of step missed our check against measurements. Against 6 measured segregation enthalpies on Si(001) and Ge(001), r²SCAN+rVV10 was off by 0.29 eV on average (53% of their mean size), and too low in 4. On the same structures the error was 0.30 eV (53%) in HSE06-D3(BJ), 0.26 eV (47%) in rev-vdW-DF2, 0.28 eV (51%) in RPBE. Of 9 differences over 0.3 eV between those cases, r²SCAN+rVV10 had the right sign in 8, and was off by 0.39 eV (72%) on average. The references are all one laboratory's, from growth that may not have reached equilibrium, and no compound was checked. These checks, and any counts of repeated searches, are from calculations in our DFT code, another code. On our DFT code's structures for 81 cases, VASP's barriers and energies differed from that code's by a mean 0.016 eV in r²SCAN+rVV10 (1.4% of their mean size), by 0.009 eV or less in HSE06-D3(BJ) and RPBE (under 1%), and by 0.031 eV in rev-vdW-DF2 (3%). In the 38 quickest of 64 cases that were repeated whole, r²SCAN+rVV10's values differed by a median 0.013 eV (1%). But three of those searches ended with another path or site, and had values up to fourfold, or 1.5 eV, apart. RPBE has no dispersion term, so can put a state that dispersion binds, as it does a large adsorbed molecule, far too high. The methods' agreement is therefore also counted without it. "], "members": [{"member": "O", "note": "Other bonds changed too, so its value isn't this step's."}, {"member": "P", "r²SCAN+rVV10": -0.35, "HSE06-D3(BJ)": -0.23, "rev-vdW-DF2": -0.36, "RPBE": -0.37}, {"member": "S", "note": "Its own record lists a doubt.", "r²SCAN+rVV10": -0.87, "HSE06-D3(BJ)": -0.74, "rev-vdW-DF2": -0.98, "RPBE": -0.93}], "agreement": {"margin": 0.03, "all methods but RPBE": {"on_each_member's_sign": {"agree": 2, "disagree": 0}, "on_each_pair's_order": {"agree": 1, "disagree": 0}}, "all methods": {"on_each_member's_sign": {"agree": 2, "disagree": 0}, "on_each_pair's_order": {"agree": 1, "disagree": 0}}, "HSE06-D3(BJ) against r²SCAN+rVV10": {"on_each_member's_sign": {"agree": 2, "disagree": 0}, "on_each_pair's_order": {"agree": 1, "disagree": 0}, "mean_difference": 0.125, "mean_absolute_difference_as_percent_of_the_mean_size": 20.5, "mean_absolute_difference_in_changes_between_members_as_percent_of_their_mean_size": 1.9}, "rev-vdW-DF2 against r²SCAN+rVV10": {"on_each_member's_sign": {"agree": 2, "disagree": 0}, "on_each_pair's_order": {"agree": 1, "disagree": 0}, "mean_difference": -0.06, "mean_absolute_difference_as_percent_of_the_mean_size": 9.8, "mean_absolute_difference_in_changes_between_members_as_percent_of_their_mean_size": 19.2}, "RPBE against r²SCAN+rVV10": {"on_each_member's_sign": {"agree": 2, "disagree": 0}, "on_each_pair's_order": {"agree": 1, "disagree": 0}, "mean_difference": -0.04, "mean_absolute_difference_as_percent_of_the_mean_size": 6.6, "mean_absolute_difference_in_changes_between_members_as_percent_of_their_mean_size": 7.7}}}, {"quantity": "the segregation energy from a deep layer to a bare top site, whose covering atom goes to the gas as half a molecule, in eV", "methods_and_checks": ["Plane-wave PAW DFT on slabs in VASP 6.6.1, with no zero-point terms. The structures were relaxed with r²SCAN+rVV10, and any other method is a single point on those. This sort of step missed our check against measurements. Against 6 measured segregation enthalpies on Si(001) and Ge(001), r²SCAN+rVV10 was off by 0.29 eV on average (53% of their mean size), and too low in 4. On the same structures the error was 0.30 eV (53%) in HSE06-D3(BJ), 0.26 eV (47%) in rev-vdW-DF2, 0.28 eV (51%) in RPBE. Of 9 differences over 0.3 eV between those cases, r²SCAN+rVV10 had the right sign in 8, and was off by 0.39 eV (72%) on average. The references are all one laboratory's, from growth that may not have reached equilibrium, and no compound was checked. These checks, and any counts of repeated searches, are from calculations in our DFT code, another code. On our DFT code's structures for 81 cases, VASP's barriers and energies differed from that code's by a mean 0.016 eV in r²SCAN+rVV10 (1.4% of their mean size), by 0.009 eV or less in HSE06-D3(BJ) and RPBE (under 1%), and by 0.031 eV in rev-vdW-DF2 (3%). In the 38 quickest of 64 cases that were repeated whole, r²SCAN+rVV10's values differed by a median 0.013 eV (1%). But three of those searches ended with another path or site, and had values up to fourfold, or 1.5 eV, apart. RPBE has no dispersion term, so can put a state that dispersion binds, as it does a large adsorbed molecule, far too high. The methods' agreement is therefore also counted without it. "], "members": [{"member": "O", "note": "Its own record lists a doubt.", "r²SCAN+rVV10": -1.48, "HSE06-D3(BJ)": -1.5, "rev-vdW-DF2": -1.43, "RPBE": -1.54}, {"member": "P", "r²SCAN+rVV10": -2.62, "HSE06-D3(BJ)": -2.49, "rev-vdW-DF2": -2.58, "RPBE": -2.6}, {"member": "S", "note": "Its own record lists a doubt.", "r²SCAN+rVV10": -2.51, "HSE06-D3(BJ)": -2.26, "rev-vdW-DF2": -2.46, "RPBE": -2.6}], "agreement": {"margin": 0.03, "all methods but RPBE": {"on_each_member's_sign": {"agree": 3, "disagree": 0}, "on_each_pair's_order": {"agree": 3, "disagree": 0}}, "all methods": {"on_each_member's_sign": {"agree": 3, "disagree": 0}, "on_each_pair's_order": {"agree": 2, "disagree": 0, "too_close_to_tell": 1}}, "HSE06-D3(BJ) against r²SCAN+rVV10": {"on_each_member's_sign": {"agree": 3, "disagree": 0}, "on_each_pair's_order": {"agree": 3, "disagree": 0}, "mean_difference": 0.12, "mean_absolute_difference_as_percent_of_the_mean_size": 6.1, "mean_absolute_difference_in_changes_between_members_as_percent_of_their_mean_size": 23.7}, "rev-vdW-DF2 against r²SCAN+rVV10": {"on_each_member's_sign": {"agree": 3, "disagree": 0}, "on_each_pair's_order": {"agree": 3, "disagree": 0}, "mean_difference": 0.0467, "mean_absolute_difference_as_percent_of_the_mean_size": 2.1, "mean_absolute_difference_in_changes_between_members_as_percent_of_their_mean_size": 0.9}, "RPBE against r²SCAN+rVV10": {"on_each_member's_sign": {"agree": 3, "disagree": 0}, "on_each_pair's_order": {"agree": 2, "disagree": 0, "too_close_to_tell": 1}, "mean_difference": -0.0433, "mean_absolute_difference_as_percent_of_the_mean_size": 2.6, "mean_absolute_difference_in_changes_between_members_as_percent_of_their_mean_size": 9.6}}}]}